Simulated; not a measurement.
{"formula": "CaNi2In5", "space_group": "Immm", "property": "orbital make-up of the electronic states", "method": {"name": "r²SCAN, with Löwdin's projections of the states", "program": "our DFT code", "known_error": "In our tests on 61 crystals, our DFT code and VASP agreed within 0.05 eV on a centre and 1 point on a share nine times in ten, but another choice of orbitals often changes a share by 10 to 60% of itself, and typically moves a centre by 0.1 eV, or by 0.3 for an early metal's d and 0.7 for a metal's p."}, "notes": ["Our DFT code projects the states on free atoms' orbitals, made orthogonal by Löwdin's method, and our own script averages over energy, so counts and shares are approximate.", "A shell's centre is the mean energy of the middle 80% of its filled states, over all its element's atoms, and its marks are the means around their 10% and 90% points. Its count includes its share of the bonds, so a formally empty shell has one too.", "Energies are from the Fermi level, and states are counted down to −12 eV, or −17 for In 5s and In 5p. A shell may have gaps between its marks, so its centre is a mean and needn't be a level. Weight in a distant band can pull a mark far out, and the centre too.", "Densities of states are of both spins, and are converged to about 5%, except beside narrow peaks and in dips. Those at the Fermi level are averaged over about 0.1 eV, so beside a steep edge they take in its tail.", "The rest of the states lies in shells that aren't named, such as most elements' outer s, or in no orbital, as between the atoms. Most metals' empty p shells aren't projected on, so their neighbours' counts and shares take in part of that weight.", "The empty d shell of Ca is projected on for the shares, and not for the counts.", "The d shell of Ca is wide enough to take in part of the neighbours' states, so its weight at the Fermi level can be too high.", "These states are calculated without spin–orbit coupling, which would split In 5p."], "values": {"filled_shells": {"Ni 3d": {"electrons_per_atom": 9.0, "centre_eV": -1.71, "lower_mark_eV": -2.7, "upper_mark_eV": -0.9}, "In 5s": {"electrons_per_atom": 1.1, "centre_eV": -5.7, "lower_mark_eV": -9.1, "upper_mark_eV": -2.1}, "In 5p": {"electrons_per_atom": 2.3, "centre_eV": -3.26, "lower_mark_eV": -7.6, "upper_mark_eV": -0.6}}, "states_at_the_fermi_level_per_eV_per_atom": 0.32, "mean_states_per_eV_per_atom_in_ranges_from_the_fermi_level": {"−1.5 to 0 eV": 0.78, "−0.3 to 0 eV": 0.38, "0 to 0.3 eV": 0.3, "0 to 1.5 eV": 0.31}, "shares_at_the_fermi_level_percent": {"In 5p": 47, "Ni 3d": 30, "Ca 3d": 8, "In 5s": 8, "the rest": 7}, "states_at_the_fermi_level_per_eV_per_atom_of_its_element": {"Ca 3d": 0.21, "Ni 3d": 0.38, "In 5s": 0.04, "In 5p": 0.24}}, "structure": {"cell": {"a": 4.263, "b": 7.586, "c": 10.629}, "sites": [["Ca", "2a", 0, 0, 0], ["Ni", "4j", 0.5, 0, 0.2655], ["In", "2d", 0.5, 0, 0.5], ["In", "8l", 0, 0.2009, 0.3451]], "relaxed_in": "r²SCAN", "starting_structure": "a calculated one from the Alexandria database"}, "ground_state": {"method": "r²SCAN", "program": "our DFT code", "energy_above_hull_meV_per_atom": 80, "magnetic_order": "none"}, "notes_on_the_results": {"notes": ["Within 1.5 eV of the Fermi level the density of states, per eV and atom and averaged over about 0.1 eV, is highest (2.23) at the lower end of that range. Within 1.5 eV of the Fermi level it is lowest (0.27) at +1.40 eV."]}, "run_times": {"this_property": ["Our DFT code, r²SCAN single point with density of states, 2 runs (8 atoms, 10×10×10 k-mesh, 18×18×18 k-mesh for the density of states): 43 to 56 s each on 16 vCPUs (AMD EPYC).", "Of these, the runs added for the analysis of the shells (methods run: r²SCAN) used 11 vCPU-minutes.", "Of these, the runs added for the analysis of the Fermi level (methods run: r²SCAN) used 15 vCPU-minutes.", "A calculation may also rest on runs that weren't added for it."]}}